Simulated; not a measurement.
{"formula": "Co3Cu", "space_group": "R-3m", "property": "Bader charges", "method": {"name": "r²SCAN, with Bader's analysis of the density", "program": "our DFT code", "known_error": "In our tests on over 100 crystals, our DFT code's and VASP's mean charges of an element differed by 0.01 e in the median, and by about 0.3 e at most, in perchlorates, where our DFT code's match a calculation with all the electrons."}, "notes": ["A Bader charge is not an oxidation state: in a salt it's usually smaller, and in an alloy it also counts how the atoms share the space.", "Our own script averages the atoms' charges, and gives any maximum of the density on a bond between two like atoms of a non-metal or metalloid to those atoms.", "Electrons between the atoms, as in an electride, count as an atom's unless the density has a maximum there.", "The remaining notes are on the crystal's structure and ground state.", "r²SCAN puts the magnetic metals Cr, Fe and Co too low in energy beside many of their compounds, so one that has been made can seem unstable, most of all where that element is among its competing phases.", "r²SCAN can give a metal moments that are too large, or that the real one lacks, and can choose the wrong order."], "values": {"mean_charges_e": {"Co": 0.02, "Cu": -0.05}, "mean_basin_volumes_Å3": {"Co": 10.9, "Cu": 11.1}}, "structure": {"cell": {"a": 2.478, "c": 24.714}, "sites": [["Co", "3a", 0, 0, 0], ["Co", "6c", 0, 0, 0.252], ["Cu", "3b", 0, 0, 0.5]], "relaxed_in": "r²SCAN", "starting_structure": "a calculated one from the Alexandria database"}, "ground_state": {"method": "r²SCAN", "program": "our DFT code", "energy_above_hull_meV_per_atom": 71, "magnetic_order": "ferromagnetic"}, "run_times": {"this_property": ["Our DFT code, r²SCAN single point with Bader charges (4 atoms, 5,400 k-points, spin-polarised): 21 s on 16 vCPUs (AMD EPYC)."]}}